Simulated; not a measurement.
{"formula": "CaMgGeO4", "space_group": "Pnma", "property": "point defect", "of": {"defect": "O vacancy", "site": ["O", "8d", 0.1474, 0.5319, 0.2645]}, "method": {"name": "r²SCAN supercell at one k-point, searched from several starting structures in PBEsol, corrected for its size, and set against HSE06's band edges", "program": "VASP 6.6.1, with our DFT code for the band edges and the permittivity, and pydefect 0.10.1 for the correction", "known_error": "Seven anion vacancies' levels were 0.6 eV from measured ones on average; formation energies were 0.5 eV off for Schottky and Frenkel pairs, nearly all in halides, and a like calculation of neutral oxygen vacancies was 0.8 eV off."}, "notes": ["The remaining notes are on the crystal's structure and ground state.", "The gap in r²SCAN is typically 20 to 30% too narrow, by our tests."], "caution": "Some of these results are doubtful; see the notes after them.", "structure": {"cell": {"a": 11.241, "b": 6.379, "c": 4.993}, "sites": [["Ca", "4c", 0.2255, 0.25, 0.488], ["Mg", "4a", 0, 0, 0], ["Ge", "4c", 0.42, 0.25, 0.9214], ["O", "4c", 0.0577, 0.25, 0.7559], ["O", "4c", 0.4209, 0.25, 0.2693], ["O", "8d", 0.1474, 0.5319, 0.2645]], "relaxed_in": "r²SCAN", "starting_structure": "a calculated one from the Materials Project"}, "values": {"stable_charges": null, "transition_levels": null, "formation_energy_with_fermi_level_at_valence_band_top_eV": null, "formation_energy_with_fermi_level_in_mid_gap_eV": null}, "ground_state": {"method": "r²SCAN", "program": "our DFT code", "energy_above_hull_meV_per_atom": 0, "magnetic_order": "none"}, "notes_on_the_results": {"notes": ["Charges from +2 to 0 were calculated, in a supercell of 112 atoms whose images lie 11.9 Å apart. There, at one mean-value k-point, away from Γ, VASP relaxed eight defect structures with PBEsol, and then, with r²SCAN, the best at each charge that the defect held. A relaxation stops, often at its first step in the second functional, once it is predicted to gain under 4 meV more in the first or 8 meV in the second, and that gain is counted. One that runs out of steps may have up to 50 meV left. The size correction (after Kumagai and Oba) uses a static permittivity of 7.3 to 7.6 by axis. Of three sites it is on the one that is lowest at a charge of +2, by 0.97 and 1.75 eV in PBEsol. Its other charges were started only there, and on another site its levels may differ.", "The band edges are HSE06's, by our DFT code, 5.6 eV apart. Aligned by the mean electrostatic potential, HSE06's valence-band top lies 0.81 eV below r²SCAN's, and its conduction-band bottom 0.31 eV above r²SCAN's, whose gap is 4.44 eV with the supercell's settings. Unless it is said below, a deep level stays put while those edges move, so its depth changes by that edge's shift.", "The defect's levels aren't settled, since at a charge of +1 a run didn't finish or didn't settle.", "The study goes on without counting those runs of the defect, so none of the numbers below is settled. As the Fermi level rises through the gap, the defect's charge goes from +2 to 0. (+2/0) lies 2.56 eV above the valence-band top and 3.01 eV below the conduction-band bottom. It takes more than one electron at once (negative U), and there the charge +1 lies 0.16 eV higher.", "At a charge of +2, its nearest Ge (at first 1.77 Å away) moves about 0.8 Å outwards, and its nearest Mg (at first 2.13 Å away) moves about 0.25 Å outwards. At a charge of 0, its nearest Ge (at first 1.77 Å away) moves about 0.3 Å inwards, and its nearest Mg (at first 2.13 Å away) moves about 0.2 Å outwards.", "Formation energy, not settled: 1.27 eV with the Fermi level in mid-gap (−3.84 eV at the valence-band top and 1.27 eV at the conduction-band bottom), under the conditions of growth that favour the defect most, with a chemical potential, counted from the element at 0 K, of −3.04 eV for O, in equilibrium with elemental Ge, solid Mg₂GeO₄ from the Materials Project and solid MgO from the Materials Project. Under the conditions that favour it least, it costs 1.94 eV more. Where the energy is below zero, the defect would form until it had moved the Fermi level.", "At a charge of +2 the defect can capture an electron from the conduction-band bottom, which frees 2.85 eV. Its luminescence isn't settled, since its levels aren't, so these numbers are only for information. The atoms then move, by 8.9 amu^½ Å in mass-weighted distance, and give 2.01 eV to phonons, so the emission peaks at 0.84 eV. Of that relaxation, 0.29 eV is the correction for the cell's size, mostly for the ions' polarisation beyond it. The motion and its forces are only those within the cell. By the forces that set off that motion, the phonons' mean energy is 18 meV, and so the Huang–Rhys factor is 111. That makes the band 0.45 eV wide at half its height in the cold, and 0.77 eV at 300 K. The two states' parabolas cross 0.09 eV up, which is the classical barrier to capture without light. Any error in HSE06's gap passes into these energies. This capture is at the level (+2/+1), 2.71 eV above the valence-band top and 2.85 eV below the conduction-band bottom. That isn't among the levels above, since the state at a charge of +1 misses being stable by 0.16 eV where it comes nearest. In that state, with one unpaired electron and 89% of the atoms' spin on one Ge and three O, its nearest Ge (at first 1.77 Å away) moves about 0.05 Å inwards, and its nearest Mg (at first 2.13 Å away) moves about 0.25 Å outwards.", "At a charge of +1 at least one starting structure didn't settle, or rearranged the whole cell, and is left out. No run was made at a negative charge, since the search stops where PBEsol shows no level of the defect's own for more electrons, so such a state isn't ruled out."]}, "run_times": {"this_property": ["Our DFT code, r²SCAN single point (28 atoms, 24 k-points): 14 s on 4 vCPUs (AMD EPYC).", "Our DFT code, HSE06 single point with band energies (28 atoms, 18 k-points, bands at 1 k-point): 91 s on 16 vCPUs (Intel Xeon).", "Our DFT code, r²SCAN single point with band energies (28 atoms, 64 k-points, bands at 4 k-points): 25 s on 4 vCPUs (AMD EPYC).", "Our DFT code, r²SCAN DFPT Γ-point phonons, permittivity and Born charges with their ground state (28 atoms, 24 k-points, further k-points of its own for the field's response): 99 s on 16 vCPUs (AMD EPYC).", "pydefect, finite-size charge corrections, 9 runs: 2 to 3 s each on 4 vCPUs, summing to 20 s.", "Its runs, timed or not, include those on the perfect crystal, and any on an element, but not those behind its hull of competing phases."]}}